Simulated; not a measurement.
{"formula": "Sc5CoBi2", "space_group": "Pbam", "property": "magnetic ground state among collinear orders", "method": {"name": "r²SCAN", "program": "dft", "known_error": "On metals of V to Ni other than oxides and halides in our tests, it told rightly whether a magnet has a net moment or is an antiferromagnet in 82 of 96, made strong magnets' net moments 14% too large on average, and gave moments to 13 of 22 that have no magnetic order. Its competing phases and elements may have used any of our builds. Put on one zero, their energies agreed within 0.13 meV per atom in nine of ten, but about one magnetic run in fifty ended in another state."}, "notes": ["The moments are spins alone, and a site's is that within a sphere whose radius is about 0.4 of its atom's shortest bond.", "A label such as Sc3 counts that element's sites, in the structure's order.", "Moments that are too large can reverse the polarisation's sign, as they do in iron.", "The values leave out spin–orbit coupling.", "r²SCAN puts the magnetic metals Cr, Fe and Co too low in energy beside many of their compounds, so one that has been made can seem unstable, most of all where that element is among its competing phases.", "This is the lowest state found from seven collinear starts.", "In our tests r²SCAN made most magnetic metals' net moments too large, a few by over half. A weak moment can be several times too large, and even a large one may not be real."], "caution": "Some of these results are doubtful; see the notes after them.", "values": {"magnetic_order": "ferromagnetic", "kind_of_order_is_decided_in_this_method": false, "net_moment_μB_per_formula_unit": 0.05, "magnetisation_T": 0.003, "site_moments_μB": {"Sc3": 0.03, "Co": -0.11}, "spin_polarisation_at_fermi_level_percent": -22}, "structure": {"cell": {"a": 7.446, "b": 11.555, "c": 4.264}, "sites": [["Sc", "2a", 0, 0, 0], ["Sc", "4g", 0.1303, 0.3167, 0], ["Sc", "4h", 0.1767, 0.5582, 0.5], ["Co", "2c", 0, 0.5, 0], ["Bi", "4h", 0.0669, 0.825, 0.5]], "relaxed_in": "r²SCAN", "starting_structure": "a calculated one from the Alexandria database"}, "ground_state": {"method": "r²SCAN", "program": "dft", "energy_above_hull_meV_per_atom": 30}, "notes_on_the_results": {"notes": ["Its moments are too faint for the states to be ranked, so the kind of order isn't decided.", "The polarisation is averaged over about 0.1 eV, and is negative since it favours the minority spin.", "DFT often gives a metal weak moments that the real one lacks, so this one's may not be real."]}}